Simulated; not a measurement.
{"formula": "Ca3SeS2", "space_group": "P-3m1", "property": "point defect", "of": {"defect": "S vacancy"}, "method": {"name": "HSE06 supercell at one k-point, with the atoms held where r²SCAN left them after a search in PBEsol, and corrected for its size", "program": "VASP 6.6.1, with our DFT code for the band gap and the permittivities, and pydefect 0.10.1 for the correction", "known_error": "Seven anion vacancies' levels were 0.5 eV from measured ones on average."}, "notes": ["Charges from +2 to 0 were calculated, in a supercell of 54 atoms whose images lie 12.2 Å apart. There, at one mean-value k-point, away from Γ, VASP relaxed seven defect structures with PBEsol, and then, with r²SCAN, the best at each charge that the defect held. A relaxation stops, often at its first step in the second functional, once it is predicted to gain under 4 meV more in the first or 8 meV in the second, and that gain is counted. One that runs out of steps may have up to 50 meV left. The size correction (after Kumagai and Oba) uses a static permittivity of 10.9 to 11.0 by axis.", "The remaining notes are on the crystal's structure and ground state.", "The gap in r²SCAN is typically 20 to 30% too narrow, by our tests."], "caution": "Some of these results are doubtful; see the notes after them.", "values": {"host_band_gap_eV": 3.11, "stable_charges": [2, 1, 0], "further_charges_may_be_stable": true, "transition_levels": [{"charges": "+2/+1", "above_valence_band_eV": 1.41, "below_conduction_band_eV": 1.7}, {"charges": "+1/0", "above_valence_band_eV": 2.42, "below_conduction_band_eV": 0.69}]}, "structure": {"cell": {"a": 4.083, "c": 10.008}, "sites": [["Ca", "1a", 0, 0, 0], ["Ca", "2d", "1/3", "2/3", 0.3255], ["Se", "1b", 0, 0, 0.5], ["S", "2d", "1/3", "2/3", 0.8372]], "relaxed_in": "r²SCAN", "starting_structure": "a calculated one from the Open Quantum Materials Database"}, "ground_state": {"method": "r²SCAN", "program": "our DFT code", "energy_above_hull_meV_per_atom": 7, "magnetic_order": "none"}, "notes_on_the_results": {"notes": ["VASP then ran HSE06 on three of the defect's structures and on the perfect cell, with the atoms held. Those are the states that were stable in r²SCAN or might become so, and the hybrid hasn't tested any other charge. The valence-band top is the perfect cell's highest level, moved by r²SCAN's step from its k-point to the true top, and the gap of 3.1 eV is HSE06's by our DFT code.", "As the Fermi level rises through the gap, the defect's charge goes from +2 to +1, then 0. (+2/+1) lies 1.41 eV above the valence-band top and 1.70 eV below the conduction-band bottom. (+1/0) lies 2.42 eV above the valence-band top and 0.69 eV below the conduction-band bottom. No negative state was found to be stable in the gap.", "Counting from the valence-band top, the study from r²SCAN's energies, in the same gap, has (+2/+1) at 1.35 eV; (+1/0) at 2.45 eV.", "At a charge of +2, its 6 nearest Ca (at first 2.87 Å away) move about 0.25 Å outwards. At a charge of +1, with one unpaired electron and 65% of the atoms' spin on six Ca, its 6 nearest Ca (at first 2.87 Å away) move about 0.1 Å outwards. At a charge of 0, its 6 nearest Ca (at first 2.87 Å away) move by under 0.05 Å on average.", "No run was made at a negative charge, since the search stops where PBEsol shows no level of the defect's own for more electrons, so such a state isn't ruled out.", "HSE06 often makes so wide a gap too narrow, by a few tenths of an eV or, in the widest, by over 2 eV, so levels may lie further from one edge or both than is given, and one just inside the true gap may be missed."]}, "run_times": {"this_property": ["Our DFT code, r²SCAN single point (6 atoms, 72 k-points): 5 s on 4 vCPUs (Intel Xeon).", "Our DFT code, HSE06 single point (6 atoms, 72 k-points): 17 s on 16 vCPUs (AMD EPYC).", "Our DFT code, r²SCAN single point with band energies (6 atoms, 144 k-points, bands at 4 k-points): 5 s on 4 vCPUs (Intel Xeon).", "Our DFT code, r²SCAN DFPT Γ-point phonons, permittivity and Born charges with their ground state (6 atoms, 72 k-points, further k-points of its own for the field's response): 41 s on 4 vCPUs (Intel Xeon).", "pydefect, finite-size charge corrections, 8 runs: 2 to 3 s each on 4 vCPUs, summing to 20 s.", "Its runs, timed or not, include those on the perfect crystal, and the semilocal search for the defect's structures."]}}